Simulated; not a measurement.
{"material": "amorphous SiO₂/largely crystalline HfO₂ with an oxide layer of 50% Nb and 50% Zr", "family": "dipole layers between amorphous silica and largely crystalline hafnia", "design": {"dopant": "Nb", "codopant": "Zr", "share": 50}, "added_cations_1e14_per_cm2": {"Nb": 3.63, "Zr": 3.63}, "method": "Learned potentials made this structure. NEP89 quenched the two films, and PET-MAD relaxed them, and then, with every mass set to 25 u, melted the middle of the stack at 5000 K, held it at 3200 K for 4.5 ps, cooled it to 1400 K in 9 ps and then to 100 K, and relaxed it. r²SCAN at 500 eV (PAW, Γ point, dipole correction) then relaxed it for up to 12 steps, towards 0.12 eV/Å. Atoms tagged 0 stayed where the potentials put them, and those tagged 2 moved as one body. The undoped stacks' and crystalline oxides' values were calculated beforehand in the DFT code, with the same PAW files. A threshold shift is the vacuum step of a blank, which is the same stack with a layer of HfO₂, less this stack's.", "check_against_measurements": "This method missed its check: for six elements, differences between mean shifts were 0.32 V off, where 0.25 was allowed and predicting no change gives 0.44. That supports a large change's direction, and not its size. The other quantities are unchecked. No measured shift was compared for Nb. No measured shift was compared for Zr.", "limits": "There is no silicon channel, gate metal or fixed charge, and the layer was put at the interface by hand. The potentials have no explicit long-range electrostatics. PET-MAD's energies favour large dipoles more than r²SCAN's do, so it probably exaggerates differences between layers. The slab's free faces can set its gap. The melt's height is fixed by an assumed volume for each oxide, which the added thickness mostly repeats.", "note": "This is one small glass. Its step scatters from glass to glass by 0.6 to 1.2 V, depending on the layer, so only the mean of many is a prediction. A state's shares are as the DFT code divides it among the atoms, and another division would give other shares.", "zero_of_the_shifts": "The blank only adds HfO₂ to HfO₂, which should shift nothing, yet its vacuum step lies 0.26 ± 0.05 V from that of the stack with no layer, for an unknown cause. So the zero of these shifts is unsure by about that much, and those from the blank were mostly more negative than the measured ones. This layer's mean shift is negative from the blank and positive from the stack with no layer, so the calculation doesn't show which way it moves a threshold.", "threshold_shift_of_all_cells_V": {"mean": -0.132, "standard_error": 0.067, "cells": 126, "mean_from_the_stack_with_no_layer": 0.133}, "r2SCAN": {"vacuum_step_hafnia_less_silica_eV": -2.042, "slab_gap_eV": 3.695, "highest_filled_state_shares": {"Si": 0.0, "O": 0.94, "Hf": 0.05, "Zr": 0.0, "Nb": 0.0}, "lowest_empty_state_shares": {"Si": 0.0, "O": 0.36, "Hf": 0.15, "Zr": 0.04, "Nb": 0.44}, "threshold_shift_V": 0.67, "largest_force_left_eV_per_angstrom": 0.094, "dopants": {"Nb": {"effective_coordination_number": 4.54, "oxygen_bond_angstrom": 1.908, "share_of_its_oxygens_on_Si": 0.18, "share_of_its_oxygens_on_Hf": 0.53}, "Zr": {"effective_coordination_number": 5.29, "oxygen_bond_angstrom": 2.1, "share_of_its_oxygens_on_Si": 0.29, "share_of_its_oxygens_on_Hf": 0.57}}, "Si_O_Si_bridges": 44, "oxygens_on_one_Si": 8, "O_O_bonds": 0}, "structure_from_the_learned_potentials": {"cell_angstrom": [10.5, 10.5, 29.0], "elements": "Si Si Si O Si O Si O O O O Si Si Si Si O O Si O Si Si O O Si O Si O O Si O O Si O Si O Si Si O Si Si Si O O O O O O O O Si O O O O Si O O O O O O O O O O O O O O O O O O Hf Hf O O O O O O O O O Hf O O O O O O O O Hf O O O Hf O Hf O O Hf O Hf Hf Hf O O O Hf O O Hf Hf O O Hf O O Hf Hf O O O Hf Hf O O Hf Hf O Hf O O O O Hf Hf O O Hf O O O O Zr Nb O O Nb O Zr O Zr O O O O Nb O Nb O Zr O O O O O O", "tags": "10111100011101110101110110100110100001000111000001010100100100000101011121111211211122212221211122121122112222222211222211212111121121211212122111111111111111111111111111", "positions_angstrom": [[4.116, 8.492, 12.058], [4.583, 10.281, 5.963], [4.478, 6.297, 10.304], [7.796, 10.216, 14.721], [0.409, 9.89, 12.655], [8.034, 3.98, 9.996], [7.96, 3.932, 8.348], [3.571, 0.845, 5.205], [2.392, 4.998, 7.467], [10.019, 3.589, 13.831], [5.727, 6.94, 9.476], [9.563, 7.171, 12.09], [2.43, 1.911, 5.722], [3.081, 3.244, 12.661], [4.672, 3.158, 10.248], [2.766, 0.611, 9.493], [4.439, 0.126, 7.566], [0.166, 4.071, 12.424], [9.932, 1.533, 7.221], [7.278, 3.458, 11.38], [9.381, 1.566, 11.207], [4.32, 6.88, 11.795], [4.771, 2.489, 8.744], [2.159, 9.797, 10.195], [4.818, 4.739, 10.21], [3.667, 1.329, 8.367], [3.081, 6.482, 9.557], [2.744, 3.464, 5.294], [8.448, 7.494, 6.52], [0.272, 8.179, 12.77], [3.358, 2.788, 11.108], [3.612, 7.319, 6.25], [10.08, 5.604, 12.123], [7.721, 10.218, 5.781], [0.664, 5.128, 5.601], [2.115, 6.365, 8.298], [6.062, 6.389, 7.988], [8.141, 2.228, 11.986], [2.249, 4.91, 5.842], [8.604, 1.15, 8.075], [9.87, 1.815, 5.617], [1.758, 4.191, 12.632], [0.96, 8.982, 9.387], [9.458, 7.647, 10.529], [9.361, 3.34, 5.28], [0.924, 1.578, 5.152], [7.606, 2.42, 7.89], [9.434, 7.773, 7.798], [8.337, 8.736, 5.479], [10.34, 7.767, 9.157], [4.711, 6.505, 7.128], [5.954, 2.61, 11.016], [7.852, 10.403, 7.394], [1.524, 10.312, 11.582], [9.651, 4.77, 6.024], [9.295, 4.494, 7.596], [0.651, 6.386, 8.95], [6.132, 10.405, 5.436], [3.072, 6.178, 5.194], [4.976, 4.729, 15.776], [4.128, 8.732, 5.664], [7.008, 7.414, 7.214], [8.808, 6.131, 5.689], [6.715, 4.896, 7.978], [2.352, 7.602, 7.26], [3.197, 8.96, 13.296], [8.712, 0.802, 5.038], [3.466, 8.949, 10.628], [2.51, 1.845, 7.349], [9.07, 1.086, 9.656], [8.286, 7.617, 12.992], [10.467, 2.82, 11.342], [8.668, 1.641, 23.889], [8.665, 6.965, 16.178], [8.604, 6.751, 19.833], [1.165, 3.274, 19.046], [3.831, 3.168, 17.994], [8.637, 3.392, 21.934], [9.621, 0.184, 12.059], [0.774, 10.356, 14.146], [0.983, 8.627, 23.962], [10.166, 1.064, 20.211], [4.655, 4.972, 20.345], [10.169, 5.438, 20.207], [4.792, 5.13, 22.418], [8.671, 8.634, 23.898], [8.635, 10.381, 21.942], [2.74, 6.282, 14.978], [5.912, 3.383, 22.122], [3.422, 1.634, 23.901], [8.64, 6.892, 21.933], [4.945, 2.18, 20.13], [0.667, 6.886, 22.133], [3.086, 3.444, 19.793], [2.599, 1.217, 19.26], [7.783, 5.013, 15.382], [3.423, 8.625, 23.889], [7.381, 6.883, 23.515], [4.094, 9.615, 17.814], [10.047, 5.138, 22.42], [10.235, 6.033, 15.196], [6.169, 2.766, 14.205], [7.376, 3.387, 23.515], [3.388, 6.863, 21.941], [3.648, 6.835, 19.868], [1.135, 10.266, 19.965], [10.048, 8.633, 22.432], [3.382, 10.386, 21.944], [3.383, 3.374, 21.935], [3.421, 5.121, 23.895], [10.048, 1.635, 22.427], [0.981, 1.636, 23.957], [0.978, 5.135, 23.953], [7.379, 10.385, 23.523], [9.572, 0.106, 15.883], [6.234, 10.478, 18.821], [0.66, 3.385, 22.136], [2.132, 10.381, 23.532], [6.232, 8.631, 23.946], [0.661, 10.382, 22.149], [4.571, 1.119, 18.243], [3.36, 5.451, 16.645], [6.226, 5.134, 23.944], [9.694, 4.002, 17.224], [8.668, 5.142, 23.885], [6.69, 3.453, 20.162], [1.766, 2.28, 17.297], [5.943, 6.737, 14.146], [5.907, 1.683, 16.828], [2.131, 6.877, 23.525], [5.884, 8.578, 18.301], [5.157, 10.419, 14.668], [4.791, 1.635, 22.424], [10.052, 8.854, 20.314], [6.229, 1.64, 23.948], [7.708, 1.96, 19.691], [2.278, 8.367, 19.62], [4.799, 8.629, 22.422], [8.349, 0.022, 19.562], [5.907, 10.384, 22.138], [9.859, 8.534, 15.737], [2.132, 3.381, 23.523], [5.913, 6.879, 22.124], [1.786, 4.2, 16.658], [4.21, 7.046, 17.868], [0.341, 1.626, 16.162], [1.153, 7.402, 14.907], [5.793, 4.861, 14.071], [2.32, 8.99, 15.746], [4.262, 4.288, 13.131], [2.388, 8.669, 17.618], [8.37, 2.002, 15.58], [0.52, 5.139, 18.337], [7.347, 5.249, 19.664], [6.702, 8.593, 13.874], [3.183, 1.114, 16.426], [9.366, 6.58, 17.959], [1.079, 9.954, 17.956], [5.638, 9.038, 12.315], [9.145, 3.727, 15.501], [8.89, 10.494, 17.699], [6.47, 1.27, 15.152], [7.61, 8.445, 19.4], [3.037, 0.168, 14.57], [1.549, 6.944, 17.2], [2.989, 1.912, 13.573], [7.016, 4.617, 12.468], [6.942, 7.994, 16.55], [2.478, 5.35, 19.078], [4.998, 8.259, 20.192]]}, "structure_after_r2SCAN": {"cell_angstrom": [10.5, 10.5, 29.0], "elements": "Si Si Si O Si O Si O O O O Si Si Si Si O O Si O Si Si O O Si O Si O O Si O O Si O Si O Si Si O Si Si Si O O O O O O O O Si O O O O Si O O O O O O O O O O O O O O O O O O Hf Hf O O O O O O O O O Hf O O O O O O O O Hf O O O Hf O Hf O O Hf O Hf Hf Hf O O O Hf O O Hf Hf O O Hf O O Hf Hf O O O Hf Hf O O Hf Hf O Hf O O O O Hf Hf O O Hf O O O O Zr Nb O O Nb O Zr O Zr O O O O Nb O Nb O Zr O O O O O O", "tags": "10111100011101110101110110100110100001000111000001010100100100000101011121111211211122212221211122121122112222222211222211212111121121211212122111111111111111111111111111", "positions_angstrom": [[4.264, 8.432, 11.92], [4.583, 10.281, 5.963], [4.494, 6.219, 10.279], [7.979, 10.075, 14.544], [0.509, 9.768, 12.562], [8.121, 3.954, 9.976], [7.96, 3.932, 8.348], [3.571, 0.845, 5.205], [2.392, 4.998, 7.467], [10.167, 3.422, 13.675], [5.73, 6.909, 9.48], [9.645, 7.055, 12.049], [2.43, 1.911, 5.722], [3.177, 3.156, 12.633], [4.756, 3.095, 10.252], [2.766, 0.587, 9.468], [4.439, 0.126, 7.566], [0.291, 3.971, 12.286], [9.932, 1.533, 7.221], [7.391, 3.381, 11.338], [9.479, 1.48, 11.149], [4.34, 6.811, 11.759], [4.771, 2.489, 8.744], [2.237, 9.733, 10.138], [4.864, 4.675, 10.234], [3.667, 1.329, 8.367], [3.088, 6.412, 9.553], [2.744, 3.464, 5.294], [8.448, 7.494, 6.52], [0.393, 8.064, 12.649], [3.472, 2.655, 11.11], [3.612, 7.319, 6.25], [10.186, 5.497, 12.008], [7.721, 10.218, 5.781], [0.664, 5.128, 5.601], [2.115, 6.365, 8.298], [6.062, 6.389, 7.988], [8.261, 2.156, 11.949], [2.249, 4.91, 5.842], [8.604, 1.15, 8.075], [9.87, 1.815, 5.617], [1.874, 4.121, 12.527], [0.985, 8.936, 9.39], [9.445, 7.59, 10.515], [9.361, 3.34, 5.28], [0.924, 1.578, 5.152], [7.606, 2.42, 7.89], [9.434, 7.773, 7.798], [8.337, 8.736, 5.479], [10.34, 7.744, 9.15], [4.711, 6.505, 7.128], [6.073, 2.54, 10.95], [7.852, 10.403, 7.394], [1.661, 10.221, 11.557], [9.651, 4.77, 6.024], [9.295, 4.494, 7.596], [0.652, 6.368, 8.947], [6.132, 10.405, 5.436], [3.072, 6.178, 5.194], [5.237, 4.557, 15.741], [4.128, 8.732, 5.664], [7.008, 7.414, 7.214], [8.808, 6.131, 5.689], [6.715, 4.896, 7.978], [2.352, 7.602, 7.26], [3.355, 8.894, 13.16], [8.712, 0.802, 5.038], [3.585, 8.908, 10.505], [2.51, 1.845, 7.349], [9.088, 1.012, 9.629], [8.438, 7.432, 13.075], [10.58, 2.724, 11.209], [8.929, 1.398, 23.632], [8.874, 6.817, 15.898], [8.871, 6.555, 19.575], [1.399, 3.088, 18.837], [4.033, 2.945, 17.761], [8.899, 3.149, 21.678], [9.732, 0.084, 11.98], [0.893, 10.231, 14.048], [1.244, 8.384, 23.706], [10.422, 0.821, 19.97], [4.891, 4.754, 20.095], [10.443, 5.238, 19.949], [5.053, 4.886, 22.162], [8.932, 8.39, 23.642], [8.896, 10.137, 21.686], [2.972, 6.076, 14.817], [6.173, 3.139, 21.866], [3.683, 1.39, 23.644], [8.902, 6.648, 21.677], [5.204, 1.965, 19.878], [0.929, 6.642, 21.877], [3.334, 3.245, 19.551], [2.838, 1.012, 19.082], [7.959, 4.867, 15.207], [3.684, 8.381, 23.632], [7.643, 6.639, 23.258], [4.33, 9.41, 17.594], [10.309, 4.894, 22.164], [10.448, 5.815, 15.01], [6.332, 2.635, 14.056], [7.637, 3.144, 23.258], [3.65, 6.62, 21.684], [3.884, 6.616, 19.623], [1.409, 10.044, 19.73], [10.309, 8.389, 22.175], [3.643, 10.143, 21.688], [3.644, 3.13, 21.678], [3.682, 4.877, 23.638], [10.31, 1.392, 22.17], [1.242, 1.392, 23.701], [1.24, 4.892, 23.696], [7.64, 10.141, 23.266], [9.768, -0.076, 15.66], [6.477, 10.256, 18.573], [0.921, 3.142, 21.88], [2.394, 10.137, 23.276], [6.494, 8.387, 23.69], [0.922, 10.139, 21.892], [4.8, 0.902, 18.034], [3.555, 5.218, 16.493], [6.488, 4.89, 23.688], [9.862, 3.803, 17.058], [8.93, 4.898, 23.629], [6.971, 3.223, 19.909], [1.949, 2.068, 17.115], [5.996, 6.608, 14.032], [6.129, 1.541, 16.654], [2.392, 6.634, 23.269], [6.115, 8.377, 18.052], [5.346, 10.251, 14.534], [5.052, 1.391, 22.168], [10.285, 8.6, 20.066], [6.49, 1.397, 23.691], [7.963, 1.718, 19.456], [2.513, 8.141, 19.402], [5.06, 8.385, 22.166], [8.588, -0.228, 19.332], [6.168, 10.14, 21.882], [10.108, 8.348, 15.536], [2.393, 3.138, 23.267], [6.175, 6.636, 21.868], [1.965, 3.974, 16.425], [4.408, 6.888, 17.622], [0.502, 1.462, 16.002], [1.375, 7.168, 14.726], [5.937, 4.746, 13.989], [2.517, 8.793, 15.542], [4.374, 4.165, 13.107], [2.64, 8.444, 17.388], [8.549, 1.831, 15.401], [0.732, 4.943, 18.072], [7.619, 5.032, 19.448], [6.77, 8.471, 13.84], [3.38, 0.892, 16.277], [9.564, 6.386, 17.685], [1.344, 9.75, 17.742], [5.798, 8.905, 12.193], [9.304, 3.559, 15.338], [9.144, 10.242, 17.491], [6.659, 1.133, 14.969], [7.825, 8.21, 19.15], [3.192, 0.031, 14.422], [1.758, 6.733, 16.981], [3.055, 1.839, 13.556], [7.146, 4.553, 12.407], [7.134, 7.878, 16.235], [2.747, 5.144, 18.764], [5.24, 8.029, 19.949]]}, "run_times": ["melt and quench of 2 cells with the learned potential PET-MAD, 64 runs (170 atoms): 2,002 to 7,638 s each on 4 vCPUs (AMD EPYC, Intel Xeon).", "r²SCAN relaxation, 128 runs (170 atoms): 120 to 1,322 s each on 16 vCPUs (AMD EPYC, Intel Xeon).", "HSE06 single point, 4 runs (170 atoms): 693 to 792 s each on 16 vCPUs (AMD EPYC)."]}